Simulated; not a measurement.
{"formula": "Lu2ZnO4", "space_group": "C2/m", "property": "surface energy and band edges", "of": {"face": "(3 1 1)", "termination": "ZnO (out of ZnO4), with 3 O (out of ZnO4) at 0.59 Å and 2 Lu at 0.82 Å beneath it as cut"}, "method": {"name": "r²SCAN on a slab, with HSE06 for the band edges that are marked so", "program": "dft", "known_error": "In our tests on ten faces, ionisation energies were on average 0.4 eV off in HSE06 and 0.8 in r²SCAN, and up to 1.1 and 1.7 too low (MgO), and seven faces' affinities 0.3 and 0.4 eV off on average, and up to 0.9 and 1.2; the surface energy is untested."}, "notes": ["The band edges are the crystal's own, and leave out the face's states in the gap.", "The cut isn't flat, but goes round some atoms.", "The cut breaks 16.6 Lu–O (2.17 to 2.42 Å) and 7.1 Zn–O (2.24 Å) bonds per nm², for the two new faces together.", "The slab is bare and stoichiometric. A learned potential (PET-OMat) chose its cut and starting positions, from which r²SCAN relaxed it, with its middle held. A reconstruction may have been missed.", "The remaining notes are on the crystal's structure and ground state.", "The gap in r²SCAN is typically 20 to 30% too narrow, by our tests."], "caution": "The crystal's structure or ground state is in some doubt; see the notes after the results.", "structure": {"cell": {"a": 13.191, "b": 3.449, "c": 9.628, "beta": 121.97}, "sites": [["Lu", "4i", 0.1124, 0, 0.4523], ["Lu", "4i", 0.3426, 0, 0.1866], ["Zn", "4i", 0.3508, 0, 0.7909], ["O", "4i", 0.0823, 0, 0.654], ["O", "4i", 0.2536, 0, 0.3692], ["O", "4i", 0.3001, 0, 0.9357], ["O", "4i", 0.4573, 0, 0.721]], "relaxed_in": "r²SCAN", "starting_structure": "a guess, made by putting other elements into a structure that a learned potential had relaxed, and scaling its cell", "slab": {"atoms": 112, "thickness_A": 17.6, "surface_cell": {"a": 8.38, "b": 10.23, "gamma": 79.4}}}, "values": {"surface_energy_J_per_m2": 1.17, "ionisation_energy_eV": 6.0, "electron_affinity_eV": 2.77, "ionisation_energy_hse06_eV": 6.75, "electron_affinity_hse06_eV": 2.35, "gap_at_face_eV": 3.01, "filled_surface_states_above_valence_top_eV": 0.22, "tensile_surface_stress_averaged_over_directions_N_per_m": 1.2, "outer_atoms_move_out_from_slab_middle_A": {"Zn": -0.31, "O": -0.09}}, "ground_state": {"method": "r²SCAN", "program": "dft", "energy_above_hull_meV_per_atom": 79, "magnetic_order": "none"}, "notes_on_the_results": {"notes": ["Another cut of this face gives 1.06 J/m².", "The remaining notes are on the crystal's structure and ground state.", "The crystal's relaxation moved far from the starting structure."]}, "run_times": {"this_property": ["The learned potential PET-OMat, first guess at the structure, which DFT may not use (14 atoms): 10 s on 4 vCPUs (Intel Xeon).", "The learned potential PET-OMat, screening and relaxations of candidate slabs, 3 runs (at most 128 atoms): from 60 s (1 face) to 6.9 min (16 faces) on 16 vCPUs (AMD EPYC), summing to 9.0 min.", "r²SCAN relaxation in a fixed cell, 8 runs (cell with vacuum): from 20 s (28 atoms, 10 k-points, 5 steps) to 94 s (112 atoms, 4 k-points, 5 steps) on 16 vCPUs (Intel Xeon), summing to 6.0 min.", "r²SCAN single point, 7 runs: from 19 s (14 atoms, 54 k-points) to 52 s (28 atoms, 18 k-points, cell with vacuum) on 4 vCPUs (Intel Xeon), summing to 3.7 min.", "r²SCAN single point, 8 runs (cell with vacuum): from 20 s (42 atoms, 18 k-points) to 89 s (112 atoms, 6 k-points) on 16 vCPUs (Intel Xeon), summing to 6.7 min.", "r²SCAN single point with band energies, 4 runs (cell with vacuum): from 62 s (42 atoms, 18 k-points, bands at 31 k-points) to 3.3 min (112 atoms, 6 k-points, bands at 17 k-points) on 16 vCPUs (Intel Xeon), summing to 8.6 min.", "r²SCAN single point with band energies, 2 runs (14 atoms, bands at 1 k-point): 10 s (36 k-points) and 12 s (48 k-points) on 4 vCPUs (Intel Xeon).", "HSE06 single point with band energies (14 atoms, 36 k-points, bands at 1 k-point): 18 s on 16 vCPUs (Intel Xeon).", "HSE06 single point, 4 runs (cell with vacuum): from 60 s (28 atoms, 8 k-points) to 6.4 min (70 atoms, 4 k-points) on 16 vCPUs, summing to 12 min.", "Together these used 12 vCPU-hours.", "These runs were for 4 cuts of its faces together."]}}